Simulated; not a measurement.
{"formula": "Pd4PtAu", "space_group": "P4/mmm", "property": "electric field gradients and quadrupole couplings", "method": {"name": "r²SCAN", "program": "our DFT code", "known_error": "These runs use our DFT code's usual PAW data, as the ground state did."}, "notes": ["The gradients are for atoms at rest. Vzz is the tensor's principal value of largest size. A coupling is the size of eQVzz/h, for the isotope's tabulated quadrupole moment Q (Stone, IAEA, INDC(NDS)-0833, 2021). A site's number counts its element's sites in the structure's order.", "Spin–orbit coupling is left out, which can move the gradients at and beside Pt and Au. In our tests it moved some heavy elements' by next to nothing, and Bi's in Bi₂Se₃ by over half.", "We haven't compared a gradient at Pt with measurement, so the known error doesn't cover it.", "The gradients are those of the magnetic state, whose order, uneven filling of the orbitals or slight distortion can give a site a gradient or an asymmetry that the structure's symmetry forbids. Where it makes a site's atoms differ, the largest is given. An NQR line leaves out the hyperfine field of that order, which would split it.", "The remaining notes are on the crystal's structure and ground state.", "The magnetic orders were compared without spin–orbit coupling, which is strong on Pt, and can change which is lowest."], "caution": "Some of these results are doubtful; see the notes after them.", "values": {"sites": {"Pd1": {"Vzz_1e21_V_per_m2": -1.64, "asymmetry": 0.0, "isotope": "105Pd", "quadrupole_coupling_size_MHz": 26.2, "highest_NQR_line_MHz": 7.87}, "Pd2": {"Vzz_1e21_V_per_m2": 0.39, "asymmetry": 0.0, "isotope": "105Pd", "quadrupole_coupling_size_MHz": 6.16, "highest_NQR_line_MHz": 1.85}, "Pt": {"Vzz_1e21_V_per_m2": -0.26, "asymmetry": 0.0}, "Au": {"Vzz_1e21_V_per_m2": 1.42, "asymmetry": 0.0, "Vzz_axis": "along c", "isotope": "197Au", "quadrupole_coupling_size_MHz": 18.8, "highest_NQR_line_MHz": 9.39}}}, "structure": {"cell": {"a": 2.788, "c": 11.898}, "sites": [["Pd", "2g", 0, 0, 0.3267], ["Pd", "2h", 0.5, 0.5, 0.1631], ["Pt", "1a", 0, 0, 0], ["Au", "1d", 0.5, 0.5, 0.5]], "relaxed_in": "r²SCAN", "starting_structure": "a calculated one from the Alexandria database"}, "ground_state": {"method": "r²SCAN", "program": "our DFT code", "energy_above_hull_meV_per_atom": 18, "magnetic_order": "ferromagnetic", "kind_of_order_is_decided_in_this_method": false}, "notes_on_the_results": {"notes": ["By Löwdin's projections in our DFT code, Au's d orbitals hold 9.73 electrons, and dxy + dx²−y² − (dxz + dyz)/2 − dz² is −0.01, with z along the axis of Vzz. These counts move charge from anions to cations, so they compare only between sites with like neighbours, and to about 0.03 electron. A positive imbalance makes Vzz more positive, but uneven p orbitals, which aren't counted, often outweigh it.", "The gradient at Pd1, Pd2 and Pt is what is left of large parts that cancel. In our repeats of gradients over 0.3 × 10²¹ V/m² that passed our other checks, our DFT code's and VASP's sizes differed by over a quarter at 3 of 36 sites of Pd.", "The gradient at Au is less sure than the known error says. Those of linear gold(I) were 11 to 38% too small, and those of square-planar gold(III) up to 1.9 mm/s off, most of all where the measured one is near zero.", "At Pd1, Pd2 and Pt, a coarser mesh of k-points may change the gradient by up to a quarter, or by 0.04 × 10²¹ V/m² where it is small.", "The remaining notes are on the crystal's structure and ground state.", "The magnetic order is undecided, since the lowest states are too close to rank with confidence. DFT often gives a metal weak moments that the real one lacks, so this one's may not be real."]}, "run_times": {"this_property": ["Our DFT code, r²SCAN single point with electric field gradients (6 atoms, 4,410 k-points, spin-polarised): 1.7 min on 16 vCPUs (Intel Xeon).", "Our DFT code, r²SCAN single point with electric field gradients on a coarser k-mesh as a check (6 atoms, 2,048 k-points, spin-polarised): 4.5 min on 4 vCPUs (Intel Xeon).", "Our DFT code, r²SCAN single point (6 atoms, 1,296 k-points, spin-polarised): 74 s on 4 vCPUs (AMD EPYC).", "Together these used 51 vCPU-minutes."]}}